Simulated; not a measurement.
{"material": "amorphous Fe₅₉Co₁₈Nb₁₆P₇", "nominal_atomic_percent": {"Co": 18.0, "Fe": 59.0, "Nb": 16.0, "P": 7.0}, "how_its_cells_were_made": "The learned potential PET-OMat-S 1.0 cooled 4 melts of about 100 atoms (starting temperature 1800 to 2000 K) at 20 to 22 K/ps, with its pressure corrected to DFT's, to 45% of their starting temperature, and then to 300 K in a few ps. VASP, in r²SCAN at one k-point, with collinear spin from a ferromagnetic start, then relaxed each glass's atoms and volume at 0 K. So fast a quench leaves more disorder than a real glass has, and the composition may really crystallise or unmix.", "cell": "Number 1 of 4. One cell's values scatter about the glass's.", "atoms_in_the_cell": {"Co": 17, "Fe": 58, "Nb": 16, "P": 7}, "structure": {"method": "A learned potential's quench, relaxed in r²SCAN by VASP.", "cubic_cell_side_angstrom": 10.761, "positions_angstrom": {"Co": [[6.5, 1.88, 6.72], [4.24, 2.77, 6.95], [8.74, 3.11, 1.78], [0.76, 1.76, 5.64], [3.53, 4.82, 5.4], [4.98, 1.61, 8.89], [9.71, 2.13, 10.52], [4.98, 0.15, 0.17], [4.01, 3.65, 3.38], [10.14, 3.7, 5.54], [3.41, 5.65, 7.68], [0.57, 6.63, 0.4], [8.01, 3.93, 6.99], [7.39, 8.4, 8.97], [7.62, 1.01, 3.1], [9.02, 5.8, 1.1], [4.62, 9.47, 4.71]], "Fe": [[0.76, 8.72, 6.32], [3.47, 1.73, 1.94], [3.33, 3.55, 9.03], [5.75, 5.66, 3.9], [10.17, 1.87, 3.38], [0.96, 2.98, 9.69], [2.14, 0.95, 3.73], [2.86, 1.48, 10.39], [6.6, 9.46, 2.3], [10.03, 8.82, 8.53], [8.96, 10.74, 9.43], [0.01, 4.22, 1.08], [9.84, 4.79, 3.42], [1.16, 7.05, 8.1], [0.43, 8.91, 10.59], [1.67, 3.9, 7.07], [4.45, 5.45, 10.07], [9.16, 1.05, 5.34], [5.72, 3.83, 5.48], [5.98, 8.66, 6.8], [10.17, 7.85, 4.54], [10.74, 10.75, 7.14], [2.42, 10.51, 5.81], [2.26, 8.23, 1.54], [5.27, 7.1, 8.51], [6.86, 4.29, 0.49], [0.84, 1.96, 1.39], [9.7, 6.69, 9.49], [4.58, 7.75, 2.78], [10.53, 8.57, 2.21], [3.9, 10.05, 2.35], [10.27, 4.97, 7.58], [3.04, 5.9, 3.17], [5.89, 6.16, 6.36], [8.6, 7.26, 3.0], [1.37, 10.45, 1.84], [0.7, 6.37, 2.74], [6.82, 10.62, 5.26], [0.55, 0.5, 9.87], [1.59, 5.25, 9.55], [4.94, 2.9, 0.14], [4.13, 7.03, 5.03], [8.67, 8.19, 0.46], [0.14, 10.31, 4.43], [6.56, 10.64, 8.47], [2.87, 7.56, 9.61], [7.55, 2.29, 8.85], [6.08, 3.1, 2.55], [6.61, 8.05, 4.39], [1.78, 9.57, 8.47], [5.01, 5.27, 1.63], [4.41, 9.7, 8.87], [2.79, 9.92, 10.72], [8.65, 9.72, 3.68], [7.04, 6.37, 10.15], [6.74, 6.94, 1.76], [4.64, 0.15, 6.82], [7.85, 6.35, 7.84]], "Nb": [[4.88, 1.4, 4.54], [8.41, 5.87, 5.29], [2.63, 3.96, 0.94], [1.38, 3.74, 3.62], [1.19, 6.08, 5.47], [10.1, 2.37, 7.79], [2.32, 1.32, 7.88], [5.93, 4.27, 8.36], [7.24, 1.51, 0.41], [9.53, 0.08, 1.38], [7.86, 3.08, 4.46], [8.58, 9.08, 6.34], [3.33, 8.22, 6.92], [2.11, 8.6, 4.0], [8.88, 4.29, 9.68], [5.03, 8.14, 0.27]], "P": [[7.61, 4.96, 2.7], [9.97, 7.1, 6.87], [3.07, 6.37, 0.86], [2.8, 2.57, 5.36], [7.1, 9.82, 10.69], [5.61, 0.89, 2.21], [8.33, 0.64, 7.33]]}}, "density": {"method": "The volume that VASP's r²SCAN gave after the learned potential's quench.", "known_error": "Against 31 measured amorphous metals it was 3% high on average, and its root-mean-square error in a change was 9%.", "g_per_cm3": 7.92}}